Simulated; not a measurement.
{"formula": "V3B4", "space_group": "Immm", "property": "relaxed structure and formation energy", "method": {"name": "r²SCAN", "program": "dft", "known_error": "On alloys and other crystals with few anions or none in our tests, it missed measured formation enthalpies by 0.05 eV per atom and volumes by 1.5% on average."}, "notes": ["A learned potential took the relaxation's first steps, and DFT finished it. No distortion of lower symmetry was looked for, except any that an order of spins or orbitals brings, so the crystal may be unstable against one.", "The hull is built from a list of measured and predicted phases of these elements, in the same method. Most of those were relaxed by a learned potential and then loosely by DFT, which in a few left the potential's cell as it was.", "In our tests the cohesive energies of 22 transition metals missed by 0.4 eV per atom on average, and a compound carries its elements' errors in proportion.", "The states at the Fermi level are averaged over about 0.1 eV.", "A label such as V1 counts that element's sites, in the structure's order.", "The formation energy is relative to bcc V and α-rhombohedral B.", "A real form can lie above another if it is made at high pressure or temperature. DFT can also misrank two forms, as r²SCAN puts rutile above anatase, and hcp Co above bcc."], "structure": {"cell": {"a": 2.968, "b": 3.025, "c": 13.153}, "sites": [["V", "2a", 0, 0, 0], ["V", "4j", 0.5, 0, 0.1875], ["B", "4i", 0, 0, 0.4344], ["B", "4j", 0.5, 0, 0.3633]], "relaxed_in": "r²SCAN", "before_relaxation": {"source": "a calculated one from the Materials Project", "space_group": "Immm", "cell": {"a": 2.971, "b": 3.029, "c": 13.165}, "sites": [["V", "2a", 0, 0, 0], ["V", "4j", 0.5, 0, 0.1877], ["B", "4i", 0, 0, 0.4345], ["B", "4j", 0.5, 0, 0.3634]]}}, "values": {"formation_energy_eV_per_atom": -0.875, "energy_above_hull_meV_per_atom": 6, "cohesive_energy_eV_per_atom": 6.42, "band_gap_eV": 0.0, "states_at_fermi_level_per_eV_per_atom": 0.38, "unenhanced_sommerfeld_coefficient_mJ_per_K2_per_mol_of_atoms": 0.89, "density_g_per_cm3": 5.51, "volume_Å3_per_atom": 8.44, "magnetic_order": "none", "dimensions_of_bonding": 3, "is_polar": false, "nearest_neighbours_Å": {"B–B": 1.72, "V–B": 2.2}, "neighbours": {"V1": "12 B (8 at 2.29 and 4 at 2.35 Å) and 8 V (4 at 2.88, 2 at 2.97 and 2 at 3.02 Å)", "V2": "7 B (2 at 2.20, 4 at 2.22 and 1 at 2.31 Å) and 10 V at 2.68 to 3.02 Å", "B1": "3 B (1 at 1.72 and 2 at 1.75 Å) and 6 V (2 at 2.20 and 4 at 2.29 Å)", "B2": "2 B at 1.75 Å (116° apart) and 7 V (4 at 2.22, 1 at 2.31 and 2 at 2.35 Å)"}, "lowest_mixture_of_other_formulas": [{"formula": "V5B6", "space_group": "Cmmm", "share_of_atoms": 0.524, "formation_energy_eV_per_atom": -0.891, "structure_is_from": "the Materials Project"}, {"formula": "V2B3", "space_group": "Cmcm", "share_of_atoms": 0.476, "formation_energy_eV_per_atom": -0.848, "structure_is_from": "the Materials Project"}], "energy_above_that_mixture_meV_per_atom": -5}, "measured": ["The measured hardness is 23 GPa, a Vickers hardness, under 0.49 N (quoted by Akopov, thesis, 2018).", "Measured: density 5.35 g/cm³ (Cr3B4 type).", "Measured: density 5.46 g/cm³ (X-ray).", "Measured: density 5.43 g/cm³ (orthorhombic, theoretical density).", "Measured: formation enthalpy -486.6 kJ/mol (298 K).", "Measured: volume 8.62 Å³/atom (295 K, diffraction).", "Measured: volume 8.52 Å³/atom (diffraction)."], "notes_on_the_results": {"notes": ["The crystal lies 6 meV per atom above another structure of this formula, one from our own calculations in space group P-4m2. That structure has a formation energy of −0.882 eV per atom and 8.4 Å³ per atom, and is listed with 7 atoms in its primitive cell. On its own mesh of k-points, that structure's gap is zero in r²SCAN.", "The relaxed crystal is itself among the listed phases, one from the Materials Project, and the Materials Project or the COD lists a sample in its space group.", "No lower state came from starting with parallel or opposed spins."]}, "run_times": {"relaxation_and_ground_state": ["The learned potential PET-OMat, first guess at the structure, which DFT may not use (7 atoms): 9 s on 4 vCPUs (Intel Xeon).", "r²SCAN single point, 8 runs: from 4 s (7 atoms, 576 k-points, light settings) to 45 s (14 atoms, 288 k-points, spin-polarised, light settings) on 4 vCPUs, summing to 3.1 min.", "r²SCAN single point, 2 runs (7 atoms): 2 s (576 k-points, spin-polarised, light settings) and 3 s (1,600 k-points) on one H100 GPU.", "r²SCAN single point (14 atoms, 288 k-points, spin-polarised, light settings): 30 s on 16 vCPUs (Intel Xeon).", "r²SCAN relaxation (7 atoms, 675 k-points, 4 steps): 4 s on one H100 GPU.", "r²SCAN relaxation (7 atoms, 1,600 k-points, 4 steps): 10 s on 16 vCPUs (AMD EPYC).", "r²SCAN single point with band energies (7 atoms, 800 k-points, bands at 571 k-points): 4 s on 16 vCPUs (AMD EPYC).", "Together these used 25 vCPU-minutes and 9 s of an H100."]}}